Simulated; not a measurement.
{"formula": "(NH4)2InF5", "space_group": "C2/c", "property": "band gap", "method": {"name": "HSE06, without phonons or spin–orbit coupling, but for the values that name the coupling", "program": "dft"}, "notes": ["Coordinates of k are in the reciprocal axes of the conventional cell."], "values": {"band_gap_eV": 7.27, "gap_type": "indirect", "valence_top_at": "zone-boundary point k = (1, 0, 0)", "conduction_bottom_at": "Γ", "least_direct_gap_eV": 7.46, "least_direct_gap_at": "Γ", "band_gap_with_spin_orbit_eV": 7.27}, "structure": {"cell": {"a": 11.163, "b": 6.794, "c": 7.814, "beta": 94.56}, "sites": [["N", "8f", 0.1676, 0.4952, 0.1794], ["H", "8f", 0.1128, 0.3991, 0.2382], ["H", "8f", 0.1187, 0.4023, 0.6058], ["H", "8f", 0.2187, 0.4187, 0.0978], ["H", "8f", 0.2253, 0.4402, 0.7729], ["In", "4a", 0, 0, 0], ["F", "4e", 0, 0.8771, 0.25], ["F", "8f", 0.0654, 0.2669, 0.4244], ["F", "8f", 0.1724, 0.1026, 0.0566]], "relaxed_in": "r²SCAN+rVV10", "starting_structure": "a calculated one from the Open Quantum Materials Database"}, "ground_state": {"method": "r²SCAN+rVV10", "program": "dft", "energy_above_hull_meV_per_atom": 0, "band_gap_eV": 5.86, "magnetic_order": "none"}, "notes_on_the_results": {"notes": ["Spin–orbit coupling doesn't change the gap in r²SCAN on this structure, and so is taken not to change HSE06's."], "on_the_method": {"known_error": "In our tests on 19 halides to which it gave over 6 eV, HSE06 was 2 eV narrower than the measured gap on average."}}, "run_times": {"this_property": ["HSE06 single point with band energies (32 atoms, 18 k-points, bands at 5 k-points): 23 s on 16 vCPUs (Intel Xeon).", "r²SCAN single point (32 atoms, 36 k-points): 12 s on 4 vCPUs (Intel Xeon).", "r²SCAN single point (32 atoms, 144 k-points): 13 s on 16 vCPUs (Intel Xeon).", "r²SCAN single point with band energies, 2 runs (32 atoms, 36 k-points): 7 s (bands at 10 k-points) and 10 s (bands at 77 k-points) on 16 vCPUs (Intel Xeon).", "r²SCAN+SOC single point with band energies (32 atoms, 36 k-points, with a search for the band edges over many further k-points): 17 s on 16 vCPUs (Intel Xeon).", "Together these used 19 vCPU-minutes.", "Of these, the runs added for a study of the band edges with spin–orbit coupling (methods run: r²SCAN, r²SCAN+SOC) used 13 vCPU-minutes.", "A calculation may also rest on runs that weren't added for it."]}}